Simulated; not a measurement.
{"film": "amorphous Ga–Zn oxide (Ga:Zn = 2:1)", "defect": "one added H", "series": "Added H atoms in amorphous Ga–Zn oxide (Ga:Zn = 2:1), from site to site", "method": "Plane-wave PAW DFT in our DFT code, at the one k-point (¼, ¼, ¼) and at the film's own fixed lattice. r²SCAN found the structures, with the middle of a smooth cutoff at 330 eV in the searches and then at 540 eV. HSE06, DD-PBE0 and HISS are single points at those structures, at 510 eV. DD-PBE0 has 1/ε∞ = 0.313 of exact exchange, by the film's calculated ε∞, and HISS is a double range-separated hybrid. An even number of electrons was relaxed without spin, and then tested for a lower magnetic state in r²SCAN, but in the hybrids only at saddles with a narrow gap. \"HSE06, relaxed\" is no single point, but has each structure converged again in HSE06. At each charge DFT relaxed starting structures about the site, and for a full shell that stayed there a learned potential proposed more. The lowest form at the site was taken, which needn't be the lowest in the cell. Where hops were searched, it then settled, step by step, into any lower minimum that it reaches with its electrons kept, either over less than 0.2 eV or, if that minimum is no hop away, by a way no higher than its lowest hop. Values are for the settled form unless they say otherwise. H was searched throughout one sphere, of radius 3.5 Å about an O, so its forms lie at different places. At +1 it's a hydroxyl. At −1 it was searched as H⁻ on metal, and separately as a hydroxyl beside two electrons that metals trap within 4.2 Å of the H, and a level takes the lower of those in each method unless it says otherwise. That second search mostly began by drawing two metals together as the O between them made way. It had no learned potential, hops or settling, so how fast its form arises is unknown, and charge 0 wasn't started from it. A formation energy has the Fermi level at the conduction edge, counts O from ½O₂ and H from ½H₂ at rest, and has Kumagai and Oba's correction for a charge's images. A level (q/q′) is the Fermi level at which those charges tie. Levels are counted from the same method's conduction edge in the perfect cell, with its atoms at rest, so a negative one is in the gap and a positive one in the band. That edge is at Γ, from a 2×2×2 mesh. Electrons that spread over more than a quarter of the atoms are the band's, and give no value. Atoms' shares and charges, lengths and harmonic wavenumbers are r²SCAN's. A free energy adds the ideal gas and three modes for each atom that comes or goes, and no other change in the film's vibrations or edges. To see whether the glass itself had relaxed, each full shell's form was undone, with any missing O put back in the best of up to 25 holes. A form one hop away wasn't, and may include such a gain. It's the end of one of the lowest few hops, and others may end lower. In, Ga and Zn count as bonded to O within 2.65, 2.35 and 2.5 Å, and to H within 2.45, 2.2 and 2.25. A bond to O is broken or made if it passes that by 0.15 Å on both sides. Coordinates are in Å from the O, the vacant site, the H or the middle of two H.", "film's_making": "The film is modelled by 8 cubic, periodic and stoichiometric cells of 168 atoms, with no surface and no hydrogen of their own. A learned potential cooled each from a melt, at 10 K/ps from 1,900 to 700 K, at no pressure. r²SCAN relaxed the cells to zero pressure, though a cube keeps a shear stress of about 1 GPa, and aged them: it put a vacancy (neutral, and +2) or a proton at each O, or a hydride beside each metal atom, relaxed, undid that and relaxed again, and kept any form that was over 0.04 eV lower with no O–O or metal–metal bond. A wider search can still find lower ones. A sputtered or ALD film isn't made so, and its structure may differ.", "known_errors": "At 34 sites r²SCAN's search was repeated with twice the effort and another seed. Of their 60 forms, 49 kept their energy within 0.05 eV. Seven came out lower, by up to 0.4 eV (about 30% of r²SCAN's gap), and four higher, by up to 0.75. Forms in five compositions were relaxed again in cells eight times as large, in r²SCAN at the lower cutoff and with no new search. Some bare vacancies then gave their electrons to the band, and fell by 0.4 to 1.5 eV (30% of r²SCAN's gap or more), so the small cell can hold forms that a film wouldn't. They were all three neutral ones whose filled level lay within 0.3 eV of the conduction edge, three of 13 from there to 0.7, and seven of nine at +1 within 0.6, but none of 13 deeper forms. With electrons kept at the defect, 39 levels moved by 0.05 eV (root mean square; 4% of that gap), and 81 formation energies by 0.06, but 20 others, in which more than five atoms move over 0.5 Å, by 0.18 (15%). At the same structures, 16 r²SCAN levels differed in VASP by 0.04 eV, and 40 formation energies by 0.07 (root mean squares; 3 and 5% of the gap). From each method's conduction edge, 29 levels lay on average 0.57 eV higher in r²SCAN than in the RPA with G₀W₀'s edge, and 0.40 higher in HSE06 (19 and 14% of G₀W₀'s gap). DD-PBE0's and HISS's differed from the RPA's by 2 and 5% of it (root mean squares), though their gaps are 17% wider. Those tests were made before the hydroxyl was searched at −1. With about twice the starts its energy stayed within 0.05 eV at 17 of 24 sites, fell at six, by up to 0.3 eV (about 25% of r²SCAN's gap), and rose at one, by 0.4. A site then also starts from the whole cell's other minima, which lowered about one in eight, by a median of 0.3 eV and up to 1.2. Others may be missed by as much. In cells eight times as large, 20 forms with two electrons trapped beside one H were relaxed again too. Five of the nine whose filled level lay over r²SCAN's conduction edge or within 0.3 eV of it gave them to the band, but none of 11 deeper ones. With their electrons kept, their levels moved by 0.05 eV (root mean square; 3% of r²SCAN's gap). With the hydroxyl, 13 r²SCAN levels differed in VASP by 0.02 eV (2% of the gap), and 11 lay on average 0.57 eV over the RPA's, HSE06's 0.36 over, DD-PBE0's 0.04 under and HISS's 0.06 over (19, 12, 1 and 2% of G₀W₀'s gap). The correction for images puts its whole charge at the H, which by a model of two point charges lowers its level by about 0.02 eV.", "lab_check": "We found no measured thermodynamic level or formation energy of this defect in an amorphous film, so those and their trends with composition are unchecked. r²SCAN and HSE06 make H a shallow donor in crystalline ZnO, In₂O₃ and β-Ga₂O₃, as H or muonium is observed to be, while DD-PBE0 and HISS put its (+1/−1) level 0.3 eV under β-Ga₂O₃'s conduction edge. In dense amorphous InGaZnO₄ each method makes the lowest H⁺ stabler than the lowest H⁻ up to the conduction edge, in all eight cells, and in HSE06 no neutral atom was stable at any of 58 sites, as measured carriers and muons imply. A hydroxyl beside two trapped electrons, which was searched after that check, is stabler than the cell's lowest H⁺ at the edge in one of them in DD-PBE0 and HISS, and in none in r²SCAN or HSE06. With no bar set, H⁻'s filled level there (at the 50 or so sites where it stood out from the valence band) was on average 27% shallower in HSE06 than a measured state that grows with H but may be OH's, and 3 to 6% deeper in HISS and DD-PBE0. Five of hydrogen's harmonic wavenumbers in crystalline ZnO and In₂O₃ were 5.3% from measured ones in r²SCAN (root mean square, with the stretches' anharmonicity taken out), which just misses our bar of 5%. HSE06's gap of amorphous InGaZnO₄ is 21% under measured ones, and DD-PBE0's and HISS's are 8 to 9% over.", "cell": {"atoms": "Ga48 Zn24 O96", "side_Å": 12.83, "film's_density_g/cm³": 5.08}, "site": "cell 1, site 127, an O that was chosen at random, apart from its cell's others", "cell's_gap_eV": {"r²SCAN": 2.09, "HSE06": 3.31, "DD-PBE0": 4.66, "HISS": 4.27, "HSE06, relaxed": 3.34}, "calculated_static_permittivity_in_the_correction": 10.4, "charges": [{"charge": "+1", "starting_structures": "54, of which 10 went to another place or bonding", "hydrogen_is": "a hydroxyl", "hydrogen": [{"nearest_O_Å": 0.985, "next_O_Å": 1.81, "between_those_O_Å": 2.74, "nearest_O's_metals": "Ga at 1.92 Å (4 O), Zn at 2.01 Å (4 O), Zn at 2.18 Å (4 O)", "Bader_charge_e": 0.63}], "from_the_chosen_site_Å": 3.31, "film's_change": {"furthest_move": "Zn by 0.17 Å"}, "atoms_within_3.5_Å_xyz": "H 0.00 0.00 0.00; O -0.12 -0.50 0.84; O 0.50 1.41 -1.02; Ga -1.10 0.60 2.08; Zn 1.74 -0.92 1.46; O -2.10 0.98 -1.26; Ga -1.05 2.45 -0.47; O 2.10 1.03 1.48; O 1.57 -1.85 -1.46; Ga 1.76 2.22 0.09; Zn -1.54 -2.14 1.08; Ga 0.55 0.88 -2.79; O -1.97 1.94 1.13; O -0.54 -0.65 -2.88; Ga -0.13 -2.25 -1.99; O -1.51 -2.58 -0.82; O -2.32 -0.77 2.22; O 0.42 3.43 0.57", "H's_wavenumbers_cm⁻¹": [3353, 1080, 839], "formation_energy_eV": {"r²SCAN": -0.3, "HSE06": -0.03, "DD-PBE0": 0.52, "HISS": 0.34, "HSE06, relaxed": -0.01}, "of_which_the_images'_correction_in_r²SCAN_eV": 0.15, "to_add_for_a_free_energy_eV": {"for its H, against 0.05 bar of H₂": {"100 °C": 0.44}}}, {"charge": "0", "searched_without": "any start from the hydroxyl beside trapped electrons, which with one electron may be a form too, and the lowest", "starting_structures": "2, of which 1 trapped their charge elsewhere in the film and 1 gave electrons to the conduction band", "no_form": "r²SCAN found none here, and the hybrids weren't tried."}, {"charge": "−1", "searched_as": "H⁻ on metal", "starting_structures": "45, of which 6 went to another place or bonding and 4 gave electrons to the conduction band", "hydrogen_is": "H on metal", "hydrogen": [{"nearest_O_Å": 2.748, "its_metals": "Ga at 1.60 Å (3 O), Zn at 1.80 Å (3 O)", "Bader_charge_e": -0.43}], "from_the_chosen_site_Å": 3.35, "film's_change": {"furthest_move": "O by 1.36 Å", "move_over_0.5_Å": "4 O", "bonds_broken": "1 Ga–O and 1 Zn–O", "bonds_made": "1 Ga–O and 1 Zn–O"}, "atoms_within_3.5_Å_xyz": "H 0.00 0.00 0.00; Ga 0.72 0.51 -1.34; Zn -0.47 1.32 1.12; O 1.45 -2.32 0.22; O -2.12 0.55 1.67; O -1.18 -2.04 -1.50; O 1.46 2.14 -1.15; O -0.50 0.65 -2.71; Ga -0.22 -2.88 -0.15; O 2.35 -0.29 -1.73; O -1.31 2.75 0.06; O 1.13 2.15 1.87; O -1.03 -2.53 1.55; Ga -1.81 -0.65 -2.53; Zn 1.63 -1.81 2.11; O -2.93 0.29 -1.33; O 0.66 -0.42 3.15; Ga -2.28 -1.22 1.99; O 2.93 -0.35 1.87", "H's_wavenumbers_cm⁻¹": [1736, 1049, 628], "formation_energy_eV": {"r²SCAN": 0.64, "HSE06": 0.48, "DD-PBE0": -0.06, "HISS": 0.21, "HSE06, relaxed": 0.46}, "of_which_the_images'_correction_in_r²SCAN_eV": 0.12, "to_add_for_a_free_energy_eV": {"for its H, against 0.05 bar of H₂": {"100 °C": 0.33}}}, {"charge": "−1", "searched_as": "a hydroxyl beside two trapped electrons", "starting_structures": "87, of which 8 gave electrons to the conduction band, 25 went to another place or bonding and 7 trapped their charge elsewhere in the film", "hydrogen_is": "a hydroxyl", "hydrogen": [{"nearest_O_Å": 1.005, "next_O_Å": 1.63, "between_those_O_Å": 2.59, "nearest_O's_metals": "Ga at 1.90 Å (4 O), Zn at 1.99 Å (4 O), Zn at 2.19 Å (4 O)", "Bader_charge_e": 0.64}], "trapped_electrons": {"of_the_highest_filled_level": "Ga with 3 O has 27% (and gains 0.81 e), Zn with 3 O has 21% (and gains 0.40 e)", "closest_of_those_metals": "Ga–Zn at 2.35 Å, against 3.19 in the perfect film"}, "from_the_chosen_site_Å": 3.47, "film's_change": {"furthest_move": "O by 1.47 Å", "move_over_0.5_Å": "4 O and 1 Ga", "bonds_broken": "1 Ga–O and 1 Zn–O", "bonds_made": "2 Ga–O and 1 Zn–O"}, "atoms_within_3.5_Å_xyz": "H 0.00 0.00 0.00; O -0.22 -0.56 0.80; O 0.42 1.30 -0.88; Ga -1.23 0.59 1.94; Zn 1.58 -1.00 1.53; Ga 1.68 2.11 0.17; O 2.03 0.94 1.57; O 1.34 -1.96 -1.39; Ga -1.06 2.62 -0.56; O -2.10 1.82 0.86; Ga 0.16 0.93 -2.75; Zn -1.68 -2.18 1.05; O -0.90 -0.65 -2.73; Ga -0.38 -2.23 -2.00; O -1.60 1.79 -2.25; O -1.72 -2.71 -0.82; Ga -2.54 0.17 -2.15; O -2.43 -0.80 2.20; O 0.36 3.37 0.64", "H's_wavenumbers_cm⁻¹": [2936, 1153, 1031], "trapped_electrons'_Kohn–Sham_level_eV": {"r²SCAN": -1.03, "HSE06": -1.76, "DD-PBE0": -2.94, "HISS": -2.39, "HSE06, relaxed": -1.76}, "formation_energy_eV": {"r²SCAN": 0.47, "HSE06": 0.29, "DD-PBE0": -0.18, "HISS": 0.2, "HSE06, relaxed": 0.27}, "of_which_the_images'_correction_in_r²SCAN_eV": 0.08, "to_add_for_a_free_energy_eV": {"for its H, against 0.05 bar of H₂": {"100 °C": 0.44}}, "relaxed_at_+1,_in_r²SCAN_at_the_lower_cutoff": {"over_the_form_given_at_+1_eV": 0.67, "film's_furthest_atom_from_its_first_place_Å": 0.99}}], "level_(+1/−1)_from_the_conduction_edge_eV": {"r²SCAN": 0.38, "HSE06": 0.16, "DD-PBE0": -0.35, "HISS": -0.07, "HSE06, relaxed": 0.14}, "that_level_with_each_form_at_−1_eV": {"searched as H⁻ on metal": {"r²SCAN": 0.47, "HSE06": 0.25, "DD-PBE0": -0.29, "HISS": -0.07, "HSE06, relaxed": 0.23}, "searched as a hydroxyl beside two trapped electrons": {"r²SCAN": 0.38, "HSE06": 0.16, "DD-PBE0": -0.35, "HISS": -0.07, "HSE06, relaxed": 0.14}}, "stable_charge_at_the_conduction_edge,_before_any_hop": {"r²SCAN": "+1", "HSE06": "+1", "DD-PBE0": "−1", "HISS": "−1", "HSE06, relaxed": "+1"}, "those_methods_agree_on_it": false, "notes": ["In the first form at −1, the film doesn't go back once the defect is undone, but in r²SCAN stays 0.65 eV over where it began.", "In the second form at −1, the film doesn't go back once the defect is undone, but in r²SCAN stays 0.65 eV over where it began."], "note_on_the_runs": "A run of rough relaxations has up to four, with the time of all and the steps of the longest.", "run_times": ["rough r²SCAN relaxations of a search, in our DFT code, 55 runs (168 to 169 atoms): 89 to 2,945 s each on 4 vCPUs (AMD EPYC, Intel Xeon).", "relaxations with a learned potential, and not DFT, 2 runs (169 atoms): 6 s each on one shared H100.", "r²SCAN relaxation and single point, in our DFT code, 5 runs (168 to 169 atoms): 231 to 1,186 s each on 8 vCPUs (Intel Xeon).", "single points in HSE06, DD-PBE0, HISS, with the search for lower states, in our DFT code, 3 runs (169 atoms): 36 to 52 s each on one H100.", "HSE06 relaxation and single point, in our DFT code, 2 runs (169 atoms): 20 to 28 s each on one H100.", "r²SCAN force constants by finite differences, in our DFT code, 3 runs (169 atoms): 506 to 761 s each on 8 vCPUs (Intel Xeon).", "the molecule H₂ in each method, in our DFT code (2 atoms): 56 s on one H200.", "HSE06 relaxation and single point, in our DFT code (169 atoms): 951 s on 16 vCPUs (Intel Xeon Platinum 8488C).", "rough r²SCAN relaxations of a search, in our DFT code (168 atoms): 7 s on one H200.", "r²SCAN relaxation and single point, in our DFT code (168 atoms): 11 s on one H200.", "single points in HSE06, DD-PBE0, HISS, with the search for lower states, in our DFT code (168 atoms): 36 s on one H200.", "HSE06 relaxation and single point, in our DFT code (168 atoms): 18 s on one H200.", "single points in r²SCAN, HSE06, DD-PBE0, HISS, with the search for lower states, in our DFT code (168 atoms): 130 s on one H200.", "single points in HSE06, with the search for lower states, in our DFT code (168 atoms): 34 s on one H200."]}